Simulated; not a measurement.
{"formula": "Sr3MgPtO6", "space_group": "R-3c", "property": "point defect", "of": {"defect": "Mg on Pt's site"}, "method": {"name": "r²SCAN supercell at one k-point, searched from several starting structures in PBEsol, relaxed in VASP, given its energies by single points in our DFT code, corrected for its size, and set against HSE06's band edges", "program": "VASP 6.6.1 for the supercells' structures, with our DFT code for their energies, our DFT code for the band edges and the permittivity, and pydefect 0.10.1 for the correction", "known_error": "This sort of defect wasn't checked systematically, but donors' levels deeper than 0.1 eV were 0.4 eV from measured ones on average, and anion vacancies' 0.6 eV, and localised holes were up to 0.8 eV too deep; formation energies were 0.5 eV off for Schottky and Frenkel pairs, nearly all in halides, and a like calculation of neutral oxygen vacancies was 0.8 eV off. All those tests but the oxygen vacancies' had VASP's energies for the supercells, and not our DFT code's. The cells weren't relaxed again in our DFT code, which would usually change the energies only slightly. A capture's relaxation and emission peak are more sensitive to that."}, "notes": ["Charges from 0 to −2 were calculated, in a supercell of 66 atoms whose images lie 9.6 Å apart. There, at one mean-value k-point, away from Γ, VASP relaxed nine defect structures with PBEsol, and then, with r²SCAN, the best at each charge that the defect held. A relaxation stops, often at its first step in the second functional, once it is predicted to gain under 4 meV more in the first or 8 meV in the second, and that gain is counted. One that runs out of steps may have up to 50 meV left. The size correction (after Kumagai and Oba) uses a static permittivity of 11.6 to 11.9 by axis.", "This Mg has no valence electron left to give once the defect's charge is −2, so at 0 the further holes are on the host's atoms. Only the nearest neighbours are listed, so longer bonds may be left out. In such a compound of Pt, HSE06's gap may be too wide as well as too narrow, and the levels' depths err with it. The edges' error also passes into the formation energies of charged states, and of those with a shallow or localised carrier.", "The remaining notes are on the crystal's structure and ground state.", "In our tests on compounds of Rh, Ir, Pd, Pt or Au with oxygen or a halogen, the gap in r²SCAN was typically 30 to 50% narrower than HSE06's, which may itself be too wide."], "caution": "Some of these results are doubtful; see the notes after them.", "values": {"host_band_gap_eV": 4.49, "stable_charges": null, "transition_levels": [{"charges": "0/-1", "above_valence_band_eV": null, "below_conduction_band_eV": null}, {"charges": "-1/-2", "above_valence_band_eV": null, "below_conduction_band_eV": null}], "formation_energy_with_fermi_level_at_valence_band_top_eV": {"0": null, "-1": 3.39, "-2": 4.49}, "formation_energy_with_fermi_level_in_mid_gap_eV": 0.0, "growth_for_these_energies": {"favours_the_defect": "most", "chemical_potentials_from_elements_at_0_K_eV": {"Mg": -4.85, "Pt": -1.44}, "in_equilibrium_with": ["O₂ gas at 1000 K and 1 bar", "solid MgO from the Materials Project", "solid SrO from the Materials Project"]}, "opposite_growth": {"chemical_potentials_from_elements_at_0_K_eV": {"Mg": -5.15, "Pt": -0.26}, "in_equilibrium_with": ["solid Sr₃Pt₂O₆ (structure by analogy)"], "adds_to_formation_energy_eV": 1.48}, "unpaired_electrons": {"0": null, "-1": 1, "-2": 0}, "capture_of_a_carrier": {"charge_before": -1, "captures": "electron", "zero_phonon_line_eV": 3.39, "relaxation_energy_eV": 1.15, "mean_phonon_energy_meV": 54, "huang_rhys_factor": 21.3, "classical_barrier_to_nonradiative_capture_eV": 1.1, "emission_peak_if_radiative_eV": 2.25, "emission_width_at_300_K_eV": 0.66}}, "structure": {"cell": {"a": 9.637, "c": 11.114}, "sites": [["Sr", "18e", 0.3655, 0, 0.25], ["Mg", "6a", 0, 0, 0.25], ["Pt", "6b", 0, 0, 0], ["O", "36f", 0.0211, 0.1724, 0.3841]], "relaxed_in": "r²SCAN", "starting_structure": "a measured one from the Crystallography Open Database"}, "ground_state": {"method": "r²SCAN", "program": "our DFT code", "energy_above_hull_meV_per_atom": 0, "magnetic_order": "none"}, "notes_on_the_results": {"notes": ["Aligned by the mean electrostatic potential, HSE06's valence-band top lies 0.89 eV below r²SCAN's, and its conduction-band bottom 0.49 eV above r²SCAN's, whose gap is 3.11 eV with the supercell's settings. These values leave out spin–orbit coupling, which narrows the ground state's gap by 0.07 eV. Unless it is said below, a deep level stays put while those edges move, so its depth changes by that edge's shift.", "The formation energies and levels are from single points in our DFT code with r²SCAN, at the same k-point, on the structures that VASP relaxed: the perfect cell's and the defect's at charges of 0 and −2, and also as the trapped hole distorts it. The elements' energies are our DFT code's too, as the chemical potentials are. The structures, the spins, the orbitals that decide which states count and the relaxation that follows a capture are VASP's. So are r²SCAN's own gap and band edges above, and the energy by which the perfect crystal traps a carrier, which therefore compares only roughly with the energies here.", "The level (0/−1) isn't settled, since if the localised hole comes out too deep, it comes out too near the valence band. At the level (−1/−2) the hole is localised on a pair of O that were 2.82 Å apart. Its energy is taken from the orbital that it empties, in the distorted cell with that orbital filled, since r²SCAN would spread it out, and moves with the valence-band top from r²SCAN to HSE06.", "At a charge of −2, it has 6 O at 2.08 Å, where Pt had 6 O at 2.03 Å. At a charge of 0, it has 6 O at 1.98 to 2.09 Å, where Pt had 6 O at 2.03 Å, and 2 O atoms have moved 0.7 Å off their sites, and two O have formed a bond of 1.55 Å. At a charge of −1 the defect has the localised hole. It is shared by two O, which close from 2.82 to 2.46 Å and hold 45% and 43% of its orbital.", "At a charge of −1 the defect can capture an electron from the conduction-band bottom, which frees 3.39 eV. The atoms then move, by 2.4 amu^½ Å in mass-weighted distance, and give 1.15 eV to phonons, so the emission peaks at 2.25 eV. Of that relaxation, 0.32 eV is the correction for the cell's size, mostly for the ions' polarisation beyond it. The motion and its forces are only those within the cell. By the forces that set off that motion, the phonons' mean energy is 54 meV, and so the Huang–Rhys factor is 21. That makes the band 0.59 eV wide at half its height in the cold, and 0.66 eV at 300 K. The two states' parabolas cross 1.1 eV up, which is the classical barrier to capture without light. Any error in HSE06's gap passes into these energies. Stiff modes rule the phonons' mean energy, so the Huang–Rhys factor is a lower bound. The electron is taken from its band's edge, though by this method it first traps itself in this crystal, by 1.21 eV, which would lower the zero-phonon line by as much. In our tests in GaN, this method's emission peaks were 0.15 to 0.9 eV too low.", "No run was made at a positive charge, since the search stops where PBEsol shows no level of the defect's own for more holes, so such a state isn't ruled out.", "By this method a hole also traps itself in the perfect crystal, by 0.37 eV, so no more than the rest of its depth binds it to the defect.", "O₂ is taken as no richer than at 1000 K and 1 bar, and all else is at 0 K. With the Fermi level near enough to the conduction-band bottom its energy is below zero, so it would form until it had pushed the Fermi level back.", "With two or more holes, this defect may have a lower structure than the search found, since two O atoms can then bond, and not every pair was tried. So the values that this is likeliest to change aren't given, and the others are for the structures that were found."]}, "run_times": {"this_property": ["Our DFT code, r²SCAN single point (22 atoms, 32 k-points): 12 s on 4 vCPUs (AMD EPYC).", "Our DFT code, HSE06 single point with band energies (22 atoms, 3×3×3 k-mesh, bands at 3 k-points): 65 s on 16 vCPUs (AMD EPYC).", "Our DFT code, r²SCAN single point with band energies (22 atoms, 80 k-points, bands at 4 k-points): 21 s on 4 vCPUs (AMD EPYC).", "Our DFT code, r²SCAN DFPT Γ-point phonons, permittivity and Born charges with their ground state (22 atoms, 32 k-points, further k-points of its own for the field's response): 38 s on 16 vCPUs (AMD EPYC).", "pydefect, finite-size charge corrections, 12 runs: 2 to 3 s each on 4 vCPUs (AMD EPYC), summing to 26 s.", "Our DFT code, r²SCAN single point, 4 runs (66 atoms, 1 k-point): from 21 s to 23 s on 4 vCPUs (Intel Xeon), summing to 88 s.", "Our DFT code, r²SCAN single point with band energies (22 atoms, 80 k-points, bands at 13 k-points): 19 s on 4 vCPUs (Intel Xeon).", "Its runs, timed or not, include those on the perfect crystal, and any on an element, but not those behind its hull of competing phases."]}}